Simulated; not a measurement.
{"series": "On fluorinated monoclinic HfO₂(-111), with 18.3 F per nm², TiCl₄ hands one Cl after another to one Hf atom", "what_changes": "the number that the atom has already", "about": "These values are gathered from the members' own records, and the series may have further members that aren't given here. A pair of members is compared in the methods that have both. The methods disagree on it if two put it in opposite orders, each by more than any stated margin, and it's otherwise too close to tell if one is within that margin. Signs are counted likewise. A percentage is null where the mean size is within the margin. Agreement between methods doesn't show that they're right.", "quantities": [{"quantity": "the adsorption energy, in eV", "methods_and_checks": ["A model of a step in thermal atomic layer etching. Materials and reagents are varied systematically, so this pair needn't be a known or workable etch. A star marks what is bound to the surface. Each gas is the one written molecule, though some would condense or form dimers, as those of Al and Ga do strongly. Plane-wave PAW DFT on slabs in the DFT code, with no zero-point terms. A learned potential proposed the structures, r²SCAN+rVV10 converged them, and any other method is a single point on those. This sort missed our check against the temperatures at which chlorosilanes begin to exchange Cl for F on fluoride powders, which tests only an order. Over 14 cases, the path's highest point over the free reagent in r²SCAN+rVV10 put 16 of 22 like pairs (73%) in the measured order, where the mark was 75% and chance gives 50%. No other reagent or sort of surface was tested. Si(CH₃)₄, which doesn't react, lay above SiCl₄ on 5 of the 5 fluorides that have both values, where the mark was 5 of 6. No single step's measured barrier was found. RPBE has no dispersion term, so can put a state that dispersion binds, as it does a large adsorbed molecule, far too high. The methods' agreement is therefore also counted without it. A search with twice the effort and another seed led DFT to a highest saddle or a product over 0.1 eV lower in 8 of 28 repeated cases (by up to 1.19 eV), and to another sort of outcome in 3. On bare oxides alone, it found a lower one in 4 of 7. "], "members": [{"member": "0", "note": "F* + TiCl₄ → Cl* + TiFCl₃. The gas is bound as an adduct, by its Ti to the surface's F. Once the gas had left, the ligand moved to another atom. It's on the prepared surface, which can rebuild to a lower form. Its own record lists a doubt.", "r²SCAN+rVV10": -0.97, "HSE06-D3(BJ)": -1.08, "rev-vdW-DF2": -0.43, "RPBE": 1.62, "ωB97M-V": -1.12}, {"member": "1", "note": "No reliable value was found."}, {"member": "2", "note": "F* + TiCl₄ → Cl* + TiFCl₃. The gas is bound as an adduct, by its Ti to the surface's F. A ligand has all but passed to the surface. The forms with several ligands are from one search alone. Before this step the metal atom has already moved 2.8 Å from its site. Its own record lists a doubt.", "r²SCAN+rVV10": -1.13, "HSE06-D3(BJ)": -1.19, "rev-vdW-DF2": -0.71, "RPBE": 0.97, "ωB97M-V": -1.27}], "agreement": {"margin": 0.03, "all methods but RPBE": {"on_each_member's_sign": {"agree": 2, "disagree": 0}, "on_each_pair's_order": {"agree": 1, "disagree": 0}}, "all methods": {"on_each_member's_sign": {"agree": 0, "disagree": 2}, "on_each_pair's_order": {"agree": 1, "disagree": 0}}, "HSE06-D3(BJ) against r²SCAN+rVV10": {"on_each_member's_sign": {"agree": 2, "disagree": 0}, "on_each_pair's_order": {"agree": 1, "disagree": 0}, "mean_difference": -0.085, "mean_absolute_difference_as_percent_of_the_mean_size": 8.1, "mean_absolute_difference_in_changes_between_members_as_percent_of_their_mean_size": 31.3}, "rev-vdW-DF2 against r²SCAN+rVV10": {"on_each_member's_sign": {"agree": 2, "disagree": 0}, "on_each_pair's_order": {"agree": 1, "disagree": 0}, "mean_difference": 0.48, "mean_absolute_difference_as_percent_of_the_mean_size": 45.7, "mean_absolute_difference_in_changes_between_members_as_percent_of_their_mean_size": 75.0}, "ωB97M-V against r²SCAN+rVV10": {"on_each_member's_sign": {"agree": 2, "disagree": 0}, "on_each_pair's_order": {"agree": 1, "disagree": 0}, "mean_difference": -0.145, "mean_absolute_difference_as_percent_of_the_mean_size": 13.8, "mean_absolute_difference_in_changes_between_members_as_percent_of_their_mean_size": 6.3}, "RPBE against r²SCAN+rVV10": {"on_each_member's_sign": {"agree": 0, "disagree": 2}, "on_each_pair's_order": {"agree": 1, "disagree": 0}, "mean_difference": 2.34, "mean_absolute_difference_as_percent_of_the_mean_size": 223.3, "mean_absolute_difference_in_changes_between_members_as_percent_of_their_mean_size": 306.3}}}, {"quantity": "the reaction energy, in eV", "methods_and_checks": ["A model of a step in thermal atomic layer etching. Materials and reagents are varied systematically, so this pair needn't be a known or workable etch. A star marks what is bound to the surface. Each gas is the one written molecule, though some would condense or form dimers, as those of Al and Ga do strongly. Plane-wave PAW DFT on slabs in the DFT code, with no zero-point terms. A learned potential proposed the structures, r²SCAN+rVV10 converged them, and any other method is a single point on those. This sort missed our check against the temperatures at which chlorosilanes begin to exchange Cl for F on fluoride powders, which tests only an order. Over 14 cases, the path's highest point over the free reagent in r²SCAN+rVV10 put 16 of 22 like pairs (73%) in the measured order, where the mark was 75% and chance gives 50%. No other reagent or sort of surface was tested. Si(CH₃)₄, which doesn't react, lay above SiCl₄ on 5 of the 5 fluorides that have both values, where the mark was 5 of 6. No single step's measured barrier was found. RPBE has no dispersion term, so can put a state that dispersion binds, as it does a large adsorbed molecule, far too high. The methods' agreement is therefore also counted without it. A search with twice the effort and another seed led DFT to a highest saddle or a product over 0.1 eV lower in 8 of 28 repeated cases (by up to 1.19 eV), and to another sort of outcome in 3. On bare oxides alone, it found a lower one in 4 of 7. "], "members": [{"member": "0", "note": "F* + TiCl₄ → Cl* + TiFCl₃. Once the gas had left, the ligand moved to another atom. It's on the prepared surface, which can rebuild to a lower form. Its own record lists a doubt. ", "r²SCAN+rVV10": 0.13, "HSE06-D3(BJ)": 0.01, "rev-vdW-DF2": 0.13, "RPBE": 0.21, "ωB97M-V": 0.09}, {"member": "1", "note": "F* + TiCl₄ → Cl* + TiFCl₃. Once the gas had left, the ligand moved to another atom. It's to the product of this one path. Its own record lists a doubt.", "r²SCAN+rVV10": 0.11, "HSE06-D3(BJ)": -0.01, "rev-vdW-DF2": 0.11, "RPBE": 0.21, "ωB97M-V": 0.07}, {"member": "2", "note": "F* + TiCl₄ → Cl* + TiFCl₃. The forms with several ligands are from one search alone. Before this step the metal atom has already moved 2.8 Å from its site. The surface after is in the lowest form that was found with the ligand on that atom, and not the path's own. Its own record lists a doubt.", "r²SCAN+rVV10": -0.03, "rev-vdW-DF2": -0.04, "RPBE": 0.06, "HSE06-D3(BJ)": -0.1, "ωB97M-V": -0.08}], "agreement": {"margin": 0.03, "all methods but RPBE": {"on_each_member's_sign": {"agree": 0, "disagree": 0, "too_close_to_tell": 3}, "on_each_pair's_order": {"agree": 2, "disagree": 0, "too_close_to_tell": 1}}, "all methods": {"on_each_member's_sign": {"agree": 0, "disagree": 1, "too_close_to_tell": 2}, "on_each_pair's_order": {"agree": 2, "disagree": 0, "too_close_to_tell": 1}}, "HSE06-D3(BJ) against r²SCAN+rVV10": {"on_each_member's_sign": {"agree": 0, "disagree": 0, "too_close_to_tell": 3}, "on_each_pair's_order": {"agree": 2, "disagree": 0, "too_close_to_tell": 1}, "mean_difference": -0.103, "mean_absolute_difference_as_percent_of_the_mean_size": 114.8, "mean_absolute_difference_in_changes_between_members_as_percent_of_their_mean_size": 31.2}, "rev-vdW-DF2 against r²SCAN+rVV10": {"on_each_member's_sign": {"agree": 2, "disagree": 0, "too_close_to_tell": 1}, "on_each_pair's_order": {"agree": 2, "disagree": 0, "too_close_to_tell": 1}, "mean_difference": -0.00333, "mean_absolute_difference_as_percent_of_the_mean_size": 3.7, "mean_absolute_difference_in_changes_between_members_as_percent_of_their_mean_size": 6.2}, "ωB97M-V against r²SCAN+rVV10": {"on_each_member's_sign": {"agree": 2, "disagree": 0, "too_close_to_tell": 1}, "on_each_pair's_order": {"agree": 2, "disagree": 0, "too_close_to_tell": 1}, "mean_difference": -0.0433, "mean_absolute_difference_as_percent_of_the_mean_size": 48.1, "mean_absolute_difference_in_changes_between_members_as_percent_of_their_mean_size": 6.3}, "RPBE against r²SCAN+rVV10": {"on_each_member's_sign": {"agree": 2, "disagree": 0, "too_close_to_tell": 1}, "on_each_pair's_order": {"agree": 2, "disagree": 0, "too_close_to_tell": 1}, "mean_difference": 0.09, "mean_absolute_difference_as_percent_of_the_mean_size": 100.0, "mean_absolute_difference_in_changes_between_members_as_percent_of_their_mean_size": 12.5}}}]}